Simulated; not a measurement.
{"material": "amorphous SiO₂/largely crystalline HfO₂ with an oxide layer of 50% Lu and 50% Sc", "family": "dipole layers between amorphous silica and largely crystalline hafnia", "design": {"dopant": "Sc", "codopant": "Lu", "share": 50}, "added_cations_1e14_per_cm2": {"Lu": 3.63, "Sc": 3.63}, "method": "Learned potentials made this structure. NEP89 quenched the two films, and PET-MAD relaxed them, and then, with every mass set to 25 u, melted the middle of the stack at 5000 K, held it at 3200 K for 4.5 ps, cooled it to 1400 K in 9 ps and then to 100 K, and relaxed it. r²SCAN at 500 eV (PAW, Γ point, dipole correction) then relaxed it for up to 12 steps, towards 0.12 eV/Å. Atoms tagged 0 stayed where the potentials put them, and those tagged 2 moved as one body. The undoped stacks' and crystalline oxides' values were calculated beforehand in the DFT code, with the same PAW files. A threshold shift is the vacuum step of a blank, which is the same stack with a layer of HfO₂, less this stack's.", "check_against_measurements": "This method missed its check: for six elements, differences between mean shifts were 0.32 V off, where 0.25 was allowed and predicting no change gives 0.44. That supports a large change's direction, and not its size. The other quantities are unchecked. No measured shift was compared for Lu. Measured with Sc alone, in other stacks: −0.05 V for a whole film of its oxide, with fixed charge taken out (Adachi et al., ECS Transactions 11(4), 157, 2007).", "limits": "There is no silicon channel, gate metal or fixed charge, and the layer was put at the interface by hand. The potentials have no explicit long-range electrostatics. PET-MAD's energies favour large dipoles more than r²SCAN's do, so it probably exaggerates differences between layers. The slab's free faces can set its gap. The melt's height is fixed by an assumed volume for each oxide, which the added thickness mostly repeats.", "note": "This is one small glass. Its step scatters from glass to glass by 0.6 to 1.2 V, depending on the layer, so only the mean of many is a prediction. A state's shares are as the DFT code divides it among the atoms, and another division would give other shares.", "zero_of_the_shifts": "The blank only adds HfO₂ to HfO₂, which should shift nothing, yet its vacuum step lies 0.26 ± 0.05 V from that of the stack with no layer, for an unknown cause. So the zero of these shifts is unsure by about that much, and those from the blank were mostly more negative than the measured ones. This layer's mean shift is negative from the blank and positive from the stack with no layer, so the calculation doesn't show which way it moves a threshold.", "threshold_shift_of_all_cells_V": {"mean": -0.151, "standard_error": 0.079, "cells": 128, "mean_from_the_stack_with_no_layer": 0.113}, "r2SCAN": {"vacuum_step_hafnia_less_silica_eV": -0.987, "slab_gap_eV": 3.922, "highest_filled_state_shares": {"O": 0.94, "Si": 0.01, "Hf": 0.01, "Lu": 0.01, "Sc": 0.03}, "lowest_empty_state_shares": {"O": 0.39, "Si": 0.0, "Hf": 0.55, "Lu": 0.01, "Sc": 0.05}, "threshold_shift_V": 0.191, "largest_force_left_eV_per_angstrom": 0.094, "dopants": {"Lu": {"effective_coordination_number": 5.38, "oxygen_bond_angstrom": 2.231, "share_of_its_oxygens_on_Si": 0.16, "share_of_its_oxygens_on_Hf": 0.79}, "Sc": {"effective_coordination_number": 4.79, "oxygen_bond_angstrom": 2.106, "share_of_its_oxygens_on_Si": 0.44, "share_of_its_oxygens_on_Hf": 0.5}}, "Si_O_Si_bridges": 44, "oxygens_on_one_Si": 8, "O_O_bonds": 0}, "structure_from_the_learned_potentials": {"cell_angstrom": [10.5, 10.5, 28.0], "elements": "O Si O O Si O O O Si O O O Si Si O O Si O O Si Si Si O O O O O O O Si Si O O Si O Si Si O Si O O O O O O O Si O O Si O Si O Si O Si O O O Si O O O Si O O Si Si O O O O O O Hf O O Hf O Hf O Hf O O Hf O O O O O O Hf O O Hf Hf O O Hf O Hf O O O O O O Hf Hf Hf O Hf O Hf Hf O Hf O O O O Hf O O O Hf Hf O O Hf O O O Hf O O Hf O O O Hf O O O Lu Lu O Sc O O Sc O Sc Lu Lu O O O O O Sc O O O", "tags": "11101001111001111000000001101101110011010000100011111010011010010000101122212222121121212211212111112211211111222112112211221221122212111222122111111111111111111111", "positions_angstrom": [[10.011, 1.987, 15.409], [1.805, 9.98, 12.531], [5.952, 6.155, 8.898], [5.727, 4.44, 7.127], [7.473, 7.386, 11.777], [9.86, 3.636, 5.727], [4.069, 10.345, 7.466], [8.973, 9.686, 10.321], [1.976, 1.723, 10.669], [7.06, 4.007, 9.597], [6.928, 5.935, 12.244], [3.89, 1.062, 5.123], [5.192, 7.603, 5.911], [5.702, 1.542, 11.094], [0.6, 5.115, 9.734], [3.23, 5.7, 8.852], [1.661, 6.124, 9.069], [2.062, 2.992, 5.476], [9.553, 6.292, 5.885], [6.739, 4.906, 8.284], [4.602, 10.347, 5.92], [10.162, 10.208, 6.353], [0.714, 2.523, 7.663], [4.682, 3.587, 5.039], [3.867, 2.398, 7.382], [8.765, 0.365, 12.843], [1.762, 3.284, 10.99], [0.279, 1.008, 5.556], [8.853, 2.2, 8.888], [8.431, 8.622, 9.221], [3.622, 2.554, 5.762], [1.78, 7.319, 10.186], [4.791, 2.708, 11.748], [9.31, 9.655, 11.947], [6.201, 0.14, 6.088], [4.479, 6.776, 8.755], [3.098, 7.692, 11.085], [0.517, 1.305, 10.086], [4.22, 1.172, 8.408], [3.013, 1.264, 9.526], [7.399, 4.626, 5.151], [4.439, 8.884, 5.213], [8.222, 4.952, 7.598], [5.248, 6.187, 5.117], [5.488, 1.244, 9.463], [1.017, 6.368, 7.593], [5.783, 4.693, 5.534], [9.318, 7.638, 8.221], [0.408, 9.544, 11.908], [0.456, 4.264, 11.094], [5.681, 0.198, 12.038], [5.885, 9.654, 13.271], [2.212, 1.031, 12.127], [8.778, 4.847, 6.052], [6.208, 8.236, 12.452], [7.301, 9.563, 6.591], [8.658, 9.953, 5.812], [0.535, 4.966, 12.525], [2.933, 9.144, 11.712], [10.303, 7.266, 6.977], [7.269, 2.165, 11.187], [10.142, 0.188, 7.907], [4.367, 7.405, 7.282], [8.213, 2.989, 10.12], [7.586, 9.566, 8.193], [0.325, 8.695, 6.323], [10.347, 1.604, 8.674], [0.586, 2.57, 6.048], [9.422, 3.624, 11.002], [6.732, 8.081, 6.188], [7.612, 7.57, 10.172], [4.326, 7.779, 10.01], [8.799, 9.544, 20.946], [5.3, 6.821, 21.146], [1.801, 8.295, 22.532], [3.589, 6.714, 15.079], [3.542, 1.899, 22.955], [0.047, 0.458, 21.425], [5.293, 4.291, 20.949], [0.047, 5.707, 21.432], [4.595, 9.009, 14.002], [5.302, 8.294, 22.536], [3.595, 5.596, 19.301], [1.819, 0.139, 17.155], [7.048, 0.457, 21.433], [8.902, 8.092, 16.732], [7.046, 1.896, 22.96], [0.057, 5.161, 19.161], [0.05, 9.59, 22.899], [1.798, 6.82, 21.144], [5.288, 4.697, 13.988], [8.672, 4.359, 18.8], [1.796, 1.571, 21.14], [6.966, 8.466, 18.262], [8.794, 3.043, 22.536], [1.767, 9.238, 18.735], [3.432, 0.258, 19.228], [0.47, 5.751, 15.064], [7.236, 1.531, 17.814], [1.764, 9.736, 14.085], [1.794, 3.043, 22.533], [7.053, 9.59, 22.909], [2.416, 3.808, 14.156], [8.731, 5.131, 16.954], [3.549, 7.151, 22.955], [5.347, 0.664, 17.564], [1.492, 2.638, 17.747], [5.367, 4.547, 18.866], [10.487, 1.339, 17.228], [3.634, 6.832, 17.281], [0.046, 1.896, 22.956], [3.548, 5.708, 21.43], [8.799, 6.821, 21.145], [3.387, 1.524, 17.516], [1.965, 4.3, 18.789], [8.797, 1.574, 21.143], [7.034, 8.492, 16.14], [8.66, 0.131, 17.174], [3.552, 9.593, 22.907], [0.051, 7.148, 22.96], [6.825, 3.167, 18.835], [8.884, 9.223, 18.696], [5.305, 9.541, 20.95], [5.298, 1.57, 21.146], [7.09, 5.601, 19.359], [8.801, 8.294, 22.533], [7.047, 5.706, 21.434], [2.028, 5.541, 17.292], [4.94, 8.56, 16.783], [3.547, 0.457, 21.43], [7.037, 4.339, 22.91], [1.804, 9.542, 20.946], [0.042, 0.126, 19.14], [5.294, 3.045, 22.535], [7.117, 0.169, 19.39], [0.072, 8.071, 18.795], [5.249, 9.483, 18.769], [8.788, 4.293, 20.952], [7.052, 7.147, 22.961], [1.794, 4.292, 20.95], [5.09, 6.744, 13.713], [0.04, 4.339, 22.906], [3.543, 4.342, 22.907], [8.259, 3.794, 13.953], [10.397, 3.858, 14.367], [6.999, 4.668, 15.699], [6.161, 2.212, 13.79], [7.934, 1.55, 14.387], [3.847, 3.179, 18.522], [3.44, 6.64, 12.314], [2.108, 5.703, 13.915], [6.645, 6.896, 15.07], [4.08, 2.684, 13.916], [3.151, 9.549, 15.519], [0.04, 6.657, 16.963], [8.744, 8.157, 12.436], [9.201, 2.49, 18.264], [3.658, 1.385, 15.51], [3.606, 8.197, 18.918], [2.021, 8.12, 16.906], [6.625, 3.848, 12.665], [7.162, 2.534, 16.129], [5.268, 5.429, 17.084], [6.897, 9.954, 14.564]]}, "structure_after_r2SCAN": {"cell_angstrom": [10.5, 10.5, 28.0], "elements": "O Si O O Si O O O Si O O O Si Si O O Si O O Si Si Si O O O O O O O Si Si O O Si O Si Si O Si O O O O O O O Si O O Si O Si O Si O Si O O O Si O O O Si O O Si Si O O O O O O Hf O O Hf O Hf O Hf O O Hf O O O O O O Hf O O Hf Hf O O Hf O Hf O O O O O O Hf Hf Hf O Hf O Hf Hf O Hf O O O O Hf O O O Hf Hf O O Hf O O O Hf O O Hf O O O Hf O O O Lu Lu O Sc O O Sc O Sc Lu Lu O O O O O Sc O O O", "tags": "11101001111001111000000001101101110011010000100011111010011010010000101122212222121121212211212111112211211111222112112211221221122212111222122111111111111111111111", "positions_angstrom": [[10.061, 2.043, 15.225], [1.824, 10.0, 12.458], [5.947, 6.145, 8.907], [5.727, 4.44, 7.127], [7.543, 7.405, 11.725], [9.86, 3.636, 5.727], [4.069, 10.345, 7.466], [8.979, 9.705, 10.279], [1.987, 1.739, 10.646], [7.07, 4.015, 9.601], [6.973, 5.97, 12.18], [3.89, 1.062, 5.123], [5.192, 7.603, 5.911], [5.731, 1.565, 11.01], [0.605, 5.139, 9.701], [3.237, 5.7, 8.867], [1.672, 6.146, 9.058], [2.062, 2.992, 5.476], [9.553, 6.292, 5.885], [6.739, 4.906, 8.284], [4.602, 10.347, 5.92], [10.162, 10.208, 6.353], [0.714, 2.523, 7.663], [4.682, 3.587, 5.039], [3.867, 2.398, 7.382], [8.829, 0.386, 12.75], [1.778, 3.303, 10.932], [0.279, 1.008, 5.556], [8.85, 2.2, 8.837], [8.446, 8.63, 9.198], [3.622, 2.554, 5.762], [1.785, 7.368, 10.138], [4.805, 2.748, 11.602], [9.361, 9.661, 11.883], [6.201, 0.14, 6.088], [4.479, 6.776, 8.755], [3.114, 7.748, 11.016], [0.52, 1.315, 10.083], [4.22, 1.172, 8.408], [3.027, 1.246, 9.527], [7.399, 4.626, 5.151], [4.439, 8.884, 5.213], [8.222, 4.952, 7.598], [5.248, 6.187, 5.117], [5.526, 1.265, 9.388], [1.017, 6.368, 7.593], [5.783, 4.693, 5.534], [9.318, 7.638, 8.221], [0.454, 9.55, 11.793], [0.473, 4.276, 11.046], [5.68, 0.217, 11.92], [5.92, 9.692, 13.15], [2.217, 1.066, 12.11], [8.778, 4.847, 6.052], [6.282, 8.286, 12.335], [7.301, 9.563, 6.591], [8.658, 9.953, 5.812], [0.562, 4.995, 12.46], [2.966, 9.206, 11.628], [10.303, 7.266, 6.977], [7.308, 2.138, 11.122], [10.142, 0.188, 7.907], [4.367, 7.405, 7.282], [8.238, 2.987, 10.079], [7.586, 9.566, 8.193], [0.325, 8.695, 6.323], [10.347, 1.604, 8.674], [0.586, 2.57, 6.048], [9.452, 3.622, 10.944], [6.732, 8.081, 6.188], [7.652, 7.555, 10.124], [4.343, 7.836, 9.953], [8.928, 9.58, 20.71], [5.428, 6.857, 20.909], [1.929, 8.331, 22.295], [3.678, 6.762, 14.948], [3.67, 1.935, 22.718], [0.175, 0.495, 21.188], [5.421, 4.328, 20.712], [0.175, 5.744, 21.196], [4.629, 9.022, 13.839], [5.43, 8.33, 22.299], [3.729, 5.627, 19.069], [1.922, 0.158, 16.95], [7.176, 0.493, 21.196], [9.012, 8.116, 16.575], [7.174, 1.933, 22.724], [0.177, 5.197, 18.907], [0.178, 9.626, 22.662], [1.926, 6.856, 20.907], [5.325, 4.729, 13.842], [8.793, 4.373, 18.568], [1.925, 1.607, 20.903], [7.068, 8.493, 18.077], [8.922, 3.08, 22.3], [1.871, 9.27, 18.542], [3.541, 0.303, 19.007], [0.564, 5.871, 14.929], [7.352, 1.565, 17.603], [1.759, 9.709, 14.0], [1.923, 3.079, 22.296], [7.181, 9.626, 22.672], [2.477, 3.846, 14.057], [8.87, 5.11, 16.696], [3.678, 7.187, 22.718], [5.456, 0.708, 17.361], [1.596, 2.657, 17.532], [5.499, 4.56, 18.647], [10.59, 1.356, 17.011], [3.751, 6.848, 17.115], [0.175, 1.932, 22.72], [3.676, 5.744, 21.194], [8.927, 6.857, 20.908], [3.489, 1.55, 17.301], [2.098, 4.315, 18.554], [8.925, 1.61, 20.906], [7.151, 8.533, 15.973], [8.76, 0.158, 16.939], [3.68, 9.629, 22.67], [0.179, 7.184, 22.723], [6.954, 3.183, 18.658], [8.989, 9.263, 18.492], [5.433, 9.578, 20.714], [5.426, 1.606, 20.91], [7.221, 5.631, 19.112], [8.929, 8.33, 22.296], [7.175, 5.742, 21.197], [2.163, 5.541, 17.068], [5.045, 8.596, 16.602], [3.675, 0.493, 21.193], [7.166, 4.375, 22.673], [1.932, 9.578, 20.709], [0.146, 0.172, 18.916], [5.422, 3.081, 22.298], [7.249, 0.197, 19.16], [0.181, 8.118, 18.644], [5.354, 9.526, 18.55], [8.917, 4.33, 20.715], [7.18, 7.183, 22.724], [1.923, 4.328, 20.713], [5.163, 6.789, 13.574], [0.168, 4.375, 22.669], [3.671, 4.378, 22.67], [8.279, 3.844, 13.772], [10.379, 3.985, 14.307], [7.072, 4.725, 15.506], [6.195, 2.247, 13.629], [7.981, 1.618, 14.222], [3.967, 3.224, 18.25], [3.473, 6.682, 12.216], [2.191, 5.742, 13.818], [6.738, 6.945, 14.906], [4.109, 2.713, 13.767], [3.215, 9.541, 15.376], [0.15, 6.681, 16.85], [8.821, 8.158, 12.385], [9.312, 2.508, 18.043], [3.737, 1.376, 15.308], [3.716, 8.239, 18.736], [2.109, 8.126, 16.755], [6.637, 3.889, 12.511], [7.229, 2.601, 15.949], [5.392, 5.465, 16.88], [6.928, 10.001, 14.425]]}, "run_times": ["melt and quench of 2 cells with the learned potential PET-MAD, 64 runs (164 atoms): 2,068 to 5,318 s each on 4 vCPUs (AMD EPYC, Intel Xeon).", "r²SCAN relaxation, 128 runs (164 atoms): 130 to 958 s each on 16 vCPUs (AMD EPYC, Intel Xeon).", "HSE06 single point, 4 runs (164 atoms): 495 to 709 s each on 16 vCPUs (AMD EPYC)."]}